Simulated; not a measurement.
{"formula": "Ce3N2Te2", "space_group": "C2/m", "property": "Bader charges", "method": {"name": "r²SCAN, with Bader's analysis of the density", "program": "our DFT code", "known_error": "In our tests on over 100 crystals, our DFT code's and VASP's mean charges of an element differed by 0.01 e in the median, and by about 0.3 e at most, in perchlorates, where our DFT code's match a calculation with all the electrons."}, "notes": ["Sites are numbered by element in the order of the structure's list, and are given only where an element's atoms differ by 0.05 e or more.", "A Bader charge is not an oxidation state: in a salt it's usually smaller, and in an alloy it also counts how the atoms share the space.", "Our own script averages the atoms' charges, and gives any maximum of the density on a bond between two like atoms of a non-metal or metalloid to those atoms.", "Electrons between the atoms, as in an electride, count as an atom's unless the density has a maximum there.", "The values leave out spin–orbit coupling.", "The remaining notes are on the crystal's structure and ground state.", "r²SCAN leaves the 4f electron of trivalent Ce at the Fermi level, which can make an insulator a metal. A partly filled 4f shell has several states in r²SCAN, and a calculation can end in one that is up to 0.1 eV per atom above the lowest.", "r²SCAN can give a metal moments that are too large, or that the real one lacks, and can choose the wrong order."], "caution": "The crystal's structure or ground state is in some doubt; see the notes after the results.", "values": {"mean_charges_e": {"Ce": 1.84, "N": -1.59, "Te": -1.17}, "charges_of_unlike_sites_e": {"Ce1": 1.79, "Ce2": 1.87}, "mean_basin_volumes_Å3": {"Ce": 20.3, "N": 15.5, "Te": 40.9}}, "structure": {"cell": {"a": 12.772, "b": 4.111, "c": 7.899, "beta": 123.09}, "sites": [["Ce", "2a", 0, 0, 0], ["Ce", "4i", 0.1948, 0, 0.7764], ["N", "4i", 0.1959, 0, 0.0711], ["Te", "4i", 0.4268, 0, 0.6513]], "relaxed_in": "r²SCAN", "starting_structure": "a calculated one from the Alexandria database"}, "ground_state": {"method": "r²SCAN", "program": "our DFT code", "energy_above_hull_meV_per_atom": 20, "magnetic_order": "ferromagnetic", "kind_of_order_is_decided_in_this_method": false}, "notes_on_the_results": {"notes": ["The remaining notes are on the crystal's structure and ground state.", "The crystal lies 20 meV per atom above another structure of this formula, one built by analogy with a form of Gd₃ONTe₂, in space group Pnma.", "The magnetic order is undecided, since the lowest states are too close to rank with confidence."]}, "run_times": {"this_property": ["Our DFT code, r²SCAN single point with Bader charges (7 atoms, 576 k-points, spin-polarised): 6.9 min on 16 vCPUs (AMD EPYC)."]}}